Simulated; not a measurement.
{"formula": "B4C", "space_group": "R-3m", "property": "electric field gradients and quadrupole couplings", "method": {"name": "r²SCAN", "program": "dft", "known_error": "In our tests on 74 crystals, 83 quadrupole couplings of various elements lay typically 10% from the measured ones, and within 25% four times in five, though small ones can be far off."}, "notes": ["The gradients are for atoms at rest. Vzz is the tensor's principal value of largest size. A coupling is the size of eQVzz/h, for the isotope's tabulated quadrupole moment Q (Stone, IAEA, INDC(NDS)-0833, 2021). A site's number counts its element's sites in the structure's order.", "The remaining notes are on the crystal's structure and ground state.", "A real form can lie above another if it is made at high pressure or temperature. DFT can also misrank two forms, as r²SCAN puts rutile above anatase, and hcp Co above bcc.", "The gap in r²SCAN is typically 20 to 30% too narrow, by our tests."], "structure": {"cell": {"a": 5.632, "c": 12.076}, "sites": [["B", "18h", 0.1079, 0.8921, 0.3861], ["B", "18h", 0.166, 0.834, 0.1404], ["C", "3a", 0, 0, 0], ["C", "6c", 0, 0, 0.1098]], "relaxed_in": "r²SCAN", "starting_structure": "a calculated one from the Alexandria database"}, "values": {"sites": {"B1": {"Vzz_1e21_V_per_m2": -1.28, "asymmetry": 0.1, "Vzz_axis": "towards a neighbouring B", "isotope": "11B", "quadrupole_coupling_size_MHz": 1.25, "highest_NQR_line_MHz": 0.628}, "B2": {"Vzz_1e21_V_per_m2": 0.58, "asymmetry": 0.06, "Vzz_axis": "at 15° to its shortest bond (to C)", "isotope": "11B", "quadrupole_coupling_size_MHz": 0.571, "highest_NQR_line_MHz": 0.286}, "C1": {"Vzz_1e21_V_per_m2": -8.42, "asymmetry": 0.0}, "C2": {"Vzz_1e21_V_per_m2": -0.114, "asymmetry": 0.0}}}, "ground_state": {"method": "r²SCAN", "program": "dft", "energy_above_hull_meV_per_atom": 78, "magnetic_order": "none"}, "notes_on_the_results": {"notes": ["By Löwdin's projections, B1's p orbital along the axis of Vzz holds 0.93 electrons, and the two across it 0.72 each on average; B2's p orbital along the axis of Vzz holds 0.72 electrons, and the two across it 0.78 each on average. These counts move charge from anions to cations, so they compare only between sites with like neighbours, and to about 0.03 electron. In our tests such counts followed large changes of a gradient, but not always those of about 10%.", "The remaining notes are on the crystal's structure and ground state.", "The crystal lies 78 meV per atom above another structure of this formula, one from the Materials Project in space group Cm."]}, "run_times": {"this_property": ["r²SCAN single point with electric field gradients (15 atoms, 7×7×7 k-mesh): 5 s on 4 vCPUs (AMD EPYC).", "r²SCAN single point (15 atoms, 7×7×7 k-mesh): 6 s on 4 vCPUs (AMD EPYC).", "Together these used 44 vCPU-seconds."]}}